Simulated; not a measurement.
{"formula": "HfZrPt", "space_group": "Fmmm", "property": "orbital make-up of the electronic states", "method": {"name": "r²SCAN, with Löwdin's projections of the states", "program": "our DFT code", "known_error": "In our tests on 61 crystals, our DFT code and VASP agreed within 0.05 eV on a centre and 1 point on a share nine times in ten, but another choice of orbitals often changes a share by 10 to 60% of itself, and typically moves a centre by 0.1 eV, or by 0.3 for an early metal's d and 0.7 for a metal's p."}, "notes": ["Our DFT code projects the states on free atoms' orbitals, made orthogonal by Löwdin's method, and our own script averages over energy, so counts and shares are approximate.", "A shell's centre is the mean energy of the middle 80% of its filled states, over all its element's atoms, and its marks are the means around their 10% and 90% points. Its count includes its share of the bonds, so a formally empty shell has one too.", "Energies are from the Fermi level, and states are counted down to −12 eV, or −17 for Hf 5d and Zr 4d. A shell may have gaps between its marks, so its centre is a mean and needn't be a level. Weight in a distant band can pull a mark far out, and the centre too.", "Densities of states are of both spins, and are converged to about 5%, except beside narrow peaks and in dips. Those at the Fermi level are averaged over about 0.1 eV, so beside a steep edge they take in its tail.", "The rest of the states lies in shells that aren't named, such as most elements' outer s, or in no orbital, as between the atoms. Most metals' empty p shells aren't projected on, so their neighbours' counts and shares take in part of that weight.", "These states are calculated without spin–orbit coupling, which would split Hf 5d and Pt 5d."], "caution": "The crystal's structure or ground state is in some doubt; see the notes after the results.", "values": {"filled_shells": {"Hf 5d": {"electrons_per_atom": 3.0, "centre_eV": -1.95, "lower_mark_eV": -5.1, "upper_mark_eV": -0.2}, "Zr 4d": {"electrons_per_atom": 3.1, "centre_eV": -1.61, "lower_mark_eV": -4.9, "upper_mark_eV": -0.2}, "Pt 5d": {"electrons_per_atom": 8.8, "centre_eV": -4.29, "lower_mark_eV": -5.6, "upper_mark_eV": -2.5}}, "states_at_the_fermi_level_per_eV_per_atom": 0.83, "mean_states_per_eV_per_atom_in_ranges_from_the_fermi_level": {"−1.5 to 0 eV": 0.98, "−0.3 to 0 eV": 1.1, "0 to 0.3 eV": 0.86, "0 to 1.5 eV": 0.8}, "shares_at_the_fermi_level_percent": {"Zr 4d": 42, "Hf 5d": 38, "Pt 5d": 7, "the rest": 14}, "states_at_the_fermi_level_per_eV_per_atom_of_its_element": {"Hf 5d": 0.95, "Zr 4d": 1.04, "Pt 5d": 0.17}}, "structure": {"cell": {"a": 5.454, "b": 8.975, "c": 9.822}, "sites": [["Hf", "8i", 0, 0, 0.1538], ["Zr", "8h", 0, 0.3354, 0], ["Pt", "8f", 0.25, 0.25, 0.25]], "relaxed_in": "r²SCAN", "starting_structure": "a calculated one from the Alexandria database"}, "ground_state": {"method": "r²SCAN", "program": "our DFT code", "energy_above_hull_meV_per_atom": 19, "magnetic_order": "ferrimagnetic", "kind_of_order_is_decided_in_this_method": false}, "notes_on_the_results": {"notes": ["Within 1.5 eV of the Fermi level the density of states, per eV and atom and averaged over about 0.1 eV, is highest (1.31) at −0.75 eV. Within 1.5 eV of the Fermi level it is lowest (0.45) at the lower end of that range.", "The remaining notes are on the crystal's structure and ground state.", "The crystal lies 19 meV per atom above another structure of this formula, one built by analogy with a form of HfZrP, in space group Pnma.", "The magnetic order is undecided, since the lowest states are too close to rank with confidence. DFT often gives a metal weak moments that the real one lacks, so this one's may not be real."]}, "run_times": {"this_property": ["Our DFT code, r²SCAN single point with density of states (6 atoms, 9×9×9 k-mesh, 16×16×16 k-mesh for the density of states, spin-polarised): 85 s on 16 vCPUs (AMD EPYC)."]}}